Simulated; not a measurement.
{"material": "amorphous Al₂O₃", "defect": "interstitial F", "method": "These results are calculated by density functional theory, in the hybrid HSE06 unless a key names another functional. The film is modelled by 6 periodic cells, with no surface, which were chosen from 8 for a low energy and a wide gap. First the learned potential PET-MAD-S 1.6 quenched them from the melt at about 60 K/ps, with springs to keep hot anions from pairing. r²SCAN then aged each by keeping whichever of over 100 local disturbances lowered it, and r²SCAN+rVV10 relaxed it to zero stress. Plain r²SCAN then relaxed its atoms once more. Each site is a random hollow of a cell. The film only relaxes about the defect, and isn't melted or annealed with it, so an impurity that was there during growth may be bonded otherwise. The search can move the defect by a bond or more, and to another place at each charge. Our plane-wave PAW DFT code relaxed each charge at fixed volume and spin, first in r²SCAN (500 eV) from distorted starts and from the neighbouring charges' structures, and then in HSE06 (450 eV) from the best of those, at the k-point (¼, ¼, ¼), with Γ too for the band edges. Spin–orbit coupling and zero-point motion are left out. Charged cells have Kumagai and Oba's correction, and vertical levels that of Gake et al., both in our own code, with the film's dielectric constants from perturbation theory in r²SCAN, at Γ in one to three of its cells.", "known_error": "In our tests, mostly on vacancies, H and main-group guests in oxides and nitrides, a site's thermodynamic level in HSE06 moved by 0.05 eV in VASP at the same structures (root mean square), by 0.2 in a cell four times as large, and by 0.2 with 60% more starts, which moved a mean of six sites by 0.1. Most hardly moved, and a few by 1 eV or more. Those starts moved HSE06's vertical levels by 0.4 eV, and formation energies in both HSE06 and r²SCAN by 0.2, apart from two sites in Si₃N₄. Where we compared them, HSE06's gaps of such cells lay from about 1.5 eV under measured ones (SiO₂ and AlN) to about 1 over (Nb₂O₅), so whether a level near an edge is in a real film's gap isn't settled.", "check_against_measurements": "In HSE06, eleven vertical levels in amorphous oxides were 0.9 eV from measured absorption, photoemission and detrapping energies (root mean square), which misses our bar of 0.6, though an absorption also has the attraction that these leave out. The error in a change was 1.2 eV, against 2.1 for predicting none. HSE06's thermodynamic levels in two silicate glasses failed against redox potentials in melts: under 80% of pairs were in order, and changes were worse than predicting none. A melt compensates each charge and these cells don't, and the errors follow the defect's charge, by about 1 eV for each unit.", "definitions": "A level is the Fermi level at which two relaxed charges are equal in energy, whatever barrier lies between them. A vertical level keeps the atoms of its first charge, and has no attraction between electron and hole. Each method's edges are its own highest filled and lowest empty levels of the same cell with nothing added. They can be tail states, and they and the film's own traps can lie on the miscoordinated atoms that a fast quench leaves. U is the level at which a charge gains an electron less that at which it loses one. It is given only at sites where every carrier is on or beside the defect, so its mean needn't be the difference of the mean levels. A carrier counts as spread if under about half of it lies in a sphere of 15 atoms' volume. So small a cell can't hold a shallow, hydrogen-like state. A state with no unpaired electron is spin-restricted. Each method has its own state of each charge, which is the lowest that it found, except that one with a spread carrier has to be 0.7 eV lower to count, and one with a carrier trapped elsewhere 0.5 eV. Charges that weren't tried can be lower, as the film itself can trap further carriers. A bond is any contact within 0.45 Å of the covalent radii's sum that no third atom bridges at over 80°. Formation energies have the Fermi level at the method's own valence edge, and exchange atoms with F₂ molecules. They leave out what the glass itself gained, where undoing the defect shows a gain.", "charges_tried": ["0", "−1"], "sites": 6, "levels": [{"charges": "0/−1", "above_valence_edge_in_hse06_ev": {"mean": 0.9, "standard_deviation": 0.15, "sites": 6}, "below_conduction_edge_in_hse06_ev": {"mean": 4.57, "standard_deviation": 0.1, "sites": 6}, "above_valence_edge_by_site_in_hse06_ev": [0.97, 1.01, 1.06, 0.87, 0.66, 0.81], "above_valence_edge_where_all_carriers_are_on_or_beside_the_defect_in_hse06_ev": {"mean": 0.89, "standard_deviation": 0.17, "sites": 4}, "above_valence_edge_in_r2scan_ev": {"mean": 0.17, "standard_deviation": 0.13, "sites": 6}, "notes_on_hse06": ["At 4 of the 6 sites the spin changes on the atoms beside the F, and hardly on the F itself.", "At 2 of the 6 sites a carrier lies mainly on the film's atoms beyond the defect's first neighbours at charge 0, in a trap that the film has anyway or that the defect made."]}], "vertical_levels": [{"from_charge": "0", "to_charge": "−1", "above_valence_edge_in_hse06_ev": {"mean": 3.41, "standard_deviation": 0.58, "sites": 4}, "below_conduction_edge_in_hse06_ev": {"mean": 2.08, "standard_deviation": 0.57, "sites": 4}, "above_valence_edge_by_site_in_hse06_ev": [4.0, null, 3.01, 2.82, 3.81, null], "notes_on_hse06": ["At 2 of the 6 sites there is no value, as a carrier lay away from the defect, the orbital nearest the gap wasn't the defect's, the changed state wasn't found on it, or a calculation failed. The mean leaves such sites out."]}], "states_in_hse06": [{"charge": "0", "sites_by_where_its_carriers_lie": {"on or beside the defect": 4, "some trapped elsewhere in the film": 2}, "sites_where_it_is_the_lowest_of_the_charges_tried_somewhere_in_the_gap": 6, "sites_by_unpaired_electrons": {"1": 6}, "sites_by_element_with_most_spin": {"O": 6}, "the_guests_spin_and_bonds_are_of": "the 4 of these sites with no carrier elsewhere", "spin_on_the_added_F_where_the_state_has_unpaired_electrons": {"mean": 0.04, "standard_deviation": 0.01, "sites": 4}, "bonds_of_the_added_F": {"Al": {"mean_number": 2.0, "mean_length_angstrom": 1.9}}, "formation_energy_in_hse06_ev": {"mean": -0.82, "standard_deviation": 0.31, "sites": 6}, "formation_energy_in_r2scan_ev": {"mean": -1.18, "standard_deviation": 0.33, "sites": 6}}, {"charge": "−1", "sites_where_it_is_the_lowest_of_the_charges_tried_somewhere_in_the_gap": 6, "sites_by_unpaired_electrons": {"0": 6}, "bonds_of_the_added_F": {"Al": {"mean_number": 2.2, "mean_length_angstrom": 1.93}}, "formation_energy_in_hse06_ev": {"mean": 0.08, "standard_deviation": 0.22, "sites": 6}, "formation_energy_in_r2scan_ev": {"mean": -1.01, "standard_deviation": 0.23, "sites": 6}}], "film": {"cells": 6, "atoms_in_a_cell": {"Al": 44, "O": 66}, "atoms_of_all_its_cells_by_number_of_bonds_in_r2scan": {"Al": {"4": 123, "5": 122, "6": 19}, "O": {"2": 13, "3": 342, "4": 41}}, "density_in_r2scan_rvv10_g_per_cm3": 3.18, "static_dielectric_constant_in_r2scan": 7.95, "electronic_dielectric_constant_in_r2scan": 2.79, "gap_in_hse06_ev": 5.46, "gap_in_r2scan_ev": 4.36, "cells_found_to_trap_one_hole_stably_with_nothing_added_in_hse06": "6 of 6", "level_of_that_hole_above_valence_edge_in_hse06_ev": {"mean": 0.62, "standard_deviation": 0.25, "sites": 6}, "cells_found_to_trap_one_electron_stably_with_nothing_added_in_hse06": "0 of 6"}, "run_times": ["a batch of r²SCAN relaxations in our DFT code, 61 runs (110 to 111 atoms): 11 to 970 s each on 16 vCPUs (AMD EPYC).", "a batch of r²SCAN single points in our DFT code, 6 runs (110 atoms): 9 to 12 s each on 16 vCPUs (AMD EPYC).", "a batch of HSE06 relaxations in our DFT code, 26 runs (2 to 111 atoms): 12 to 583 s each on 16 vCPUs (AMD EPYC).", "a batch of HSE06 single points in our DFT code, 10 runs (110 to 111 atoms): 19 to 63 s each on 16 vCPUs (AMD EPYC)."]}